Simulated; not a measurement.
{"what": "Modifying a surface, as before an etch: 2 N replaced by 3 O, on bare β-Si₃N₄(10-10)", "coverage": "1 exchange in the cell, which is 0.8 per nm², or 1/6 for each (1×1) cell of the unreconstructed face", "series": "The coverage changes, through 1, 2, 3, 4, 6 and 8 in the cell.", "method": "Plane-wave PAW DFT in our DFT code, with a smooth cutoff centred on 570 eV, a Γ-centred 2×2 mesh, a dipole correction, and Gaussian smearing of 0.02 eV, extrapolated to zero. Slabs and gases were relaxed in r²SCAN+rVV10. RPBE, rev-vdW-DF2 and HSE06 are single points on the r²SCAN+rVV10 structures and lattice, and of those only rev-vdW-DF2 has dispersion. The cell keeps the untreated lattice, so a modified layer can be strained. Energies have no zero-point, thermal or spin–orbit terms, and none is a barrier. Each slab's energy had a search for lower electronic states, spin-polarised ones included (a lighter one in HSE06). Each gas is the lowest of a few shapes, in each functional's own lowest spin, which needn't be the measured ground state.", "starting_surface": "H₁₂N₄₈Si₃₆, over 132.4 Å². The slab was cut from the bulk crystal, with six planes of Si. Its lowest layers are held at the bulk's places, and their cut bonds are capped with H. Its top was annealed with the learned potential PET-MAD-S 1.6, and r²SCAN+rVV10 then chose among several forms. This is the cleaved face, on which half of the threefold Si atoms have sunk towards a fourth N. It has states in the gap.", "search": "Basin hopping with short anneals, on the learned potentials PET-MAD-XS and PET-MAD-S (1.6), which have no spin, tried 4,853 structures, with the added atoms on the surface, in its bonds and beneath it. The surface's own atoms could move, but none was added or lost beyond the exchange, which fixes only the net composition. A structure didn't count if a molecule had come off, if two like added atoms had bonded, if one lay among the held atoms, or if it stood over 6 Å above the starting top. DFT calculated 16 of them and relaxed 16, with PET-MAD-S choosing the optimiser's steps. The lowest in this cell needn't be the real surface's form, nor one that it can reach.", "known_errors": "This surface's values haven't been checked against measurements. On elemental metals, r²SCAN+rVV10 overbound 14 measured adatoms by a mean 12% of their bonds (0.41 eV), and RPBE erred by 5%. Against nine measured enthalpies of reactions among main-group gases, the bare electronic energies were off by a mean 2% (0.16 eV) in r²SCAN+rVV10, 8% in RPBE, 5% in rev-vdW-DF2 and 2% in HSE06. Against four of tungsten's fluorides, which also lack spin–orbit coupling, r²SCAN+rVV10 overbound by a mean 7% (0.9 eV). Removal energies haven't been checked against measurements, and aren't etch rates. They can jump by several eV between coverages, with how well the hole heals. Of about 1,600 whose remaining atoms another calculation also reached, a fifth were over 10% lower with the rest in its lowest known form. RPBE's removal energies can be far below the others'. In one test each on Si, TiN and HfO₂, relaxing the slabs in RPBE at its own volume raised them by 1, 5 and 19% (up to 0.65 eV), which closed under a fifth of that difference. A second search, twice as hard and from another seed, ended over 0.05 eV a cell above or below the first in 3 of 78 plain overlayers, and in 33 of 76 rebuilt layers. Those 33 differed by a median 3% of the mean reaction energy (0.04 eV), and four by over 10%. On the same structures and one k-point, VASP differed from our DFT code by a mean 0.7% in both 173 reaction energies (0.01 eV) and 100 removal energies (0.03 eV). Lower structures can still have been missed. A rebuilt layer's shift of levels depends on the structure that its search ended in, which all the methods share. In 76 such layers a second search moved it by a mean 22% (0.24 eV) in r²SCAN+rVV10, and by up to 2 eV, with a change of sign. It moved 78 plain overlayers' shifts by a mean 4%, and seven of those by 0.05 to 0.5 eV.", "lowest_structure_in_r²SCAN+rVV10": "Back bonds broken in the cell, besides those of the atoms that were exchanged: 3. Added atoms that lie beneath a neighbour: 0.", "reaction_energies_eV (negative is downhill)": [{"reaction": "2 N(surface) + 3 H₂O(g) → 3 O(surface) + 2 NH₃(g)", "mean_from_the_starting_surface": {"r²SCAN+rVV10": -7.25, "RPBE": -6.52, "rev-vdW-DF2": -6.77, "HSE06": -6.98}, "methods_on_its_sign": "they agree"}, {"reaction": "2 N(surface) + 3/2 O₂(g) → 3 O(surface) + N₂(g)", "mean_from_the_starting_surface": {"r²SCAN+rVV10": -12.71, "RPBE": -11.99, "rev-vdW-DF2": -12.36, "HSE06": -12.61}, "methods_on_its_sign": "they agree"}], "the_modified_layer": {"about": "All in r²SCAN+rVV10, as means over each group. For the surface's own atoms, two numbers are the values before and after the modification. Bonds are judged by distance. A back bond joins two of the starting surface's atoms, other than H and terminal groups, and counts as broken once it's 25% longer or another atom has gone into it. ICOHP (more negative for a stronger covalent bond, and not a bond energy) and the bond order ICOBI come from our DFT code's own, still provisional projection, and compare only between bonds of the same elements. Bader's charges are left out where their basins are in doubt. Löwdin's depend on the projection, and show only trends.", "added_atoms": [{"atoms": "3 O, bonded to 2 Si", "height_over_those_Å": 0.92, "Bader_charge_e": -1.67, "Löwdin_charge_e": -0.78, "O–Si": {"length_Å": 1.654, "range_Å": [1.6, 1.72], "ICOHP_eV": -8.47, "ICOBI": 0.75}}], "lowest_and_highest_added_atom_over_the_starting_top_Å": [-0.18, 1.5], "mean_distance_to_the_nearest_like_added_atom_Å": {"O": 4.13}, "the_surface's_atoms": [{"atoms": "6 Si, bonded to 1 O of the added atoms", "rise_Å": 0.15, "Bader_charge_e": [3.16, 3.23], "change_of_Löwdin_charge_e": 0.11, "back_bonds_an_atom": {"before": 3.8, "kept": 3.0, "broken": 0.2, "lost_in_the_exchange": 0.7}, "kept_back_bonds": {"to": "N", "length_Å": [1.747, 1.732], "ICOHP_eV": [-7.81, -8.08], "ICOBI": [0.766, 0.778]}}], "broken_back_bonds_in_the_cell": 3}, "levels_eV": {"about": "The edges are the highest filled and lowest empty levels on the mesh, from the vacuum over the top face. The whole slab's are often states of its untreated back, so the upper half's take only levels with a third or more of their weight above about the starting slab's middle, and can jump by 1 eV or more as a level crosses that share. They are a thin slab's, which may be surface states, and aren't the bulk's ionisation energy or electron affinity.", "edges": {"r²SCAN+rVV10": {"before": {"whole_slab": [-5.14, -3.24], "upper_half": [-5.14, -3.24]}, "after": {"whole_slab": [-5.55, -3.27], "upper_half": [-5.55, -3.27]}}, "HSE06": {"before": {"whole_slab": [-5.7, -2.94], "upper_half": [-5.7, -2.94]}, "after": {"whole_slab": [-6.13, -3.0], "upper_half": [-6.13, -3.0]}}}, "rise_of_the_vacuum_level_over_the_held_atoms'_potential": {"r²SCAN+rVV10": -0.45, "RPBE": -0.41, "rev-vdW-DF2": -0.41, "HSE06": -0.47}}, "other_structures": {"others_that_r²SCAN+rVV10_relaxed_to_within_0.01_to_0.2_eV_a_cell": 5}, "structure": {"about": "Relaxed in r²SCAN+rVV10, in Cartesian Å, and without its 36 deepest atoms.", "cell": [[11.558, 0.0, 0.0], [-1.572, 11.451, 0.0], [0.0, 0.0, 26.0]], "added": ["O 11.04 0.49 9.88", "O 6.95 9.05 8.24", "O 1.94 3.31 8.20"], "others": ["Si -1.09 11.25 8.67", "Si 10.22 1.40 8.67", "N -0.20 5.21 8.41", "N 4.11 1.44 8.41", "N 0.62 10.84 8.40", "N 9.58 3.03 8.40", "N 9.08 7.17 8.39", "N 4.79 10.91 8.39", "N 5.14 6.98 8.33", "N 2.88 8.87 8.32", "N 7.32 5.00 8.32", "Si 3.48 7.33 8.24", "Si 5.71 5.39 8.24", "Si 1.24 9.31 8.21", "Si 7.97 3.44 8.20", "N 9.58 9.89 8.16", "N 8.98 0.34 8.16", "N 4.60 4.18 8.13", "N 2.43 6.07 8.13", "N 6.83 2.27 8.09", "N 0.22 8.02 8.09", "N 0.09 1.19 7.75", "Si 7.32 0.59 7.72", "Si 10.06 8.29 7.72", "Si 0.68 6.36 7.70", "Si 5.11 2.50 7.70", "Si 7.95 10.22 7.70", "Si 2.93 4.46 7.66", "Si 3.27 0.50 7.39", "Si 10.54 4.24 7.39", "Si 3.92 10.04 7.36", "Si 8.34 6.18 7.36", "Si 6.11 8.09 7.28", "Si 1.11 2.35 7.14", "N 2.62 10.75 6.41", "N 9.23 4.99 6.41", "N 4.85 8.87 6.38", "N 7.06 6.95 6.38", "N -0.01 3.34 6.30", "N 2.24 1.37 6.30", "N 7.84 10.11 5.95", "N 2.90 4.44 5.94", "N 0.72 6.36 5.94", "N 5.10 2.54 5.94", "N 7.25 0.59 5.94", "N 10.05 8.23 5.94", "Si 6.14 1.52 5.00", "Si 6.75 11.06 5.00", "Si 3.95 3.42 5.00", "Si 8.94 9.15 5.00", "Si -0.43 7.24 5.00", "Si 1.76 5.33 5.00", "Si 2.61 10.73 4.63", "Si 4.80 8.82 4.63", "Si 2.00 1.19 4.63", "Si 6.99 6.91 4.63", "Si 9.18 5.00 4.63", "Si -0.19 3.10 4.63"]}, "run_times": ["r²SCAN+rVV10 relaxation of the starting surface in our DFT code, with other functionals' single points (96 atoms): 328 s on 16 vCPUs (AMD EPYC).", "r²SCAN+rVV10 relaxations of a gas in our DFT code, with other functionals' single points, 4 runs (2 to 4 atoms): 56 to 800 s each on 8 vCPUs (AMD EPYC).", "relaxations with the treatment undone, on the learned potential PET-MAD-S (1.6): 167 s on 16 vCPUs (Intel Xeon).", "HSE06 single points in our DFT code, from r²SCAN+rVV10's states, 2 runs (96 to 97 atoms): 635 to 780 s each on 32 vCPUs (Intel Xeon).", "basin hopping on the learned potentials PET-MAD-XS and PET-MAD-S (1.6), 2 runs (97 atoms): 973 to 1,452 s each on 16 vCPUs (AMD EPYC).", "r²SCAN+rVV10 relaxations of a coverage's candidates in our DFT code, with other functionals' single points (97 atoms): 2,110 s on 16 vCPUs (Intel Xeon)."]}